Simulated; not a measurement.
{"material": "amorphous SiO₂/largely crystalline HfO₂ with an oxide layer of 75% Lu and 25% Sc", "family": "dipole layers between amorphous silica and largely crystalline hafnia", "design": {"dopant": "Sc", "codopant": "Lu", "share": 75}, "added_cations_1e14_per_cm2": {"Lu": 5.44, "Sc": 1.81}, "method": "Learned potentials made this structure. NEP89 quenched the two films, and PET-MAD relaxed them, and then, with every mass set to 25 u, melted the middle of the stack at 5000 K, held it at 3200 K for 4.5 ps, cooled it to 1400 K in 9 ps and then to 100 K, and relaxed it. r²SCAN at 500 eV (PAW, Γ point, dipole correction) then relaxed it for up to 12 steps, towards 0.12 eV/Å. Atoms tagged 0 stayed where the potentials put them, and those tagged 2 moved as one body. The undoped stacks' and crystalline oxides' values were calculated beforehand in the DFT code, with the same PAW files. A threshold shift is the vacuum step of a blank, which is the same stack with a layer of HfO₂, less this stack's.", "check_against_measurements": "This method missed its check: for six elements, differences between mean shifts were 0.32 V off, where 0.25 was allowed and predicting no change gives 0.44. That supports a large change's direction, and not its size. The other quantities are unchecked. No measured shift was compared for Lu. Measured with Sc alone, in other stacks: −0.05 V for a whole film of its oxide, with fixed charge taken out (Adachi et al., ECS Transactions 11(4), 157, 2007).", "limits": "There is no silicon channel, gate metal or fixed charge, and the layer was put at the interface by hand. The potentials have no explicit long-range electrostatics. PET-MAD's energies favour large dipoles more than r²SCAN's do, so it probably exaggerates differences between layers. The slab's free faces can set its gap. The melt's height is fixed by an assumed volume for each oxide, which the added thickness mostly repeats.", "note": "This is one small glass. Its step scatters from glass to glass by 0.6 to 1.2 V, depending on the layer, so only the mean of many is a prediction. A state's shares are as the DFT code divides it among the atoms, and another division would give other shares.", "zero_of_the_shifts": "The blank only adds HfO₂ to HfO₂, which should shift nothing, yet its vacuum step lies 0.26 ± 0.05 V from that of the stack with no layer, for an unknown cause. So the zero of these shifts is unsure by about that much, and those from the blank were mostly more negative than the measured ones. This layer's mean shift is negative from the blank and positive from the stack with no layer, so the calculation doesn't show which way it moves a threshold.", "threshold_shift_of_all_cells_V": {"mean": -0.256, "standard_error": 0.078, "cells": 124, "mean_from_the_stack_with_no_layer": 0.012}, "r2SCAN": {"vacuum_step_hafnia_less_silica_eV": -2.117, "slab_gap_eV": 3.769, "highest_filled_state_shares": {"O": 0.87, "Si": 0.0, "Hf": 0.01, "Sc": 0.01, "Lu": 0.11}, "lowest_empty_state_shares": {"O": 0.39, "Si": 0.0, "Hf": 0.6, "Sc": 0.0, "Lu": 0.0}, "threshold_shift_V": 1.201, "largest_force_left_eV_per_angstrom": 0.467, "dopants": {"Lu": {"effective_coordination_number": 5.49, "oxygen_bond_angstrom": 2.214, "share_of_its_oxygens_on_Si": 0.38, "share_of_its_oxygens_on_Hf": 0.67}, "Sc": {"effective_coordination_number": 5.33, "oxygen_bond_angstrom": 2.096, "share_of_its_oxygens_on_Si": 0.1, "share_of_its_oxygens_on_Hf": 0.8}}, "Si_O_Si_bridges": 40, "oxygens_on_one_Si": 16, "O_O_bonds": 0}, "structure_from_the_learned_potentials": {"cell_angstrom": [10.5, 10.5, 30.0], "elements": "O O O O O O O O O O Si O O Si O Si O Si Si Si O O Si O Si Si O O O O O O O O O Si Si Si Si O O O O Si Si Si Si O O O O O O Si O Si Si Si O Si Si O O O Si O O O O O O O O O Hf O O Hf O O O O Hf Hf O Hf Hf O O O O O O O Hf Hf Hf O O O Hf O O O O Hf O O O O O Hf Hf O O O O Hf O O O Hf Hf O O Hf Hf O O O Hf O Hf O O Hf Hf O Hf O Hf O O O Sc O O O O O Lu O O O O O Sc Lu Lu O Lu Lu Lu O", "tags": "11111101011001100110110011000111111010000000110010101101010001010100000021221212222211112112111112211221111222121222221121212211222221111121221111111111111111111111", "positions_angstrom": [[1.821, 4.936, 11.64], [2.561, 7.229, 12.678], [9.322, 9.774, 11.199], [1.002, 0.622, 10.62], [0.055, 3.067, 11.61], [0.344, 4.964, 13.809], [4.453, 9.65, 7.211], [7.305, 9.039, 12.609], [8.537, 1.467, 6.763], [8.314, 7.374, 10.771], [3.091, 5.84, 12.097], [7.376, 3.233, 5.45], [0.946, 4.693, 7.452], [2.011, 1.487, 13.532], [4.817, 9.59, 13.191], [6.876, 3.673, 9.373], [5.668, 2.308, 6.975], [3.959, 2.334, 15.759], [1.246, 2.221, 10.838], [7.638, 4.477, 6.491], [7.487, 4.779, 10.38], [6.97, 2.127, 9.867], [7.037, 1.801, 6.235], [3.736, 7.984, 9.27], [6.433, 1.519, 19.935], [10.277, 10.251, 10.013], [4.227, 7.091, 6.864], [0.634, 2.072, 7.043], [2.06, 8.692, 7.345], [9.539, 7.894, 13.169], [3.976, 5.07, 13.239], [4.04, 5.876, 10.779], [2.777, 9.33, 15.929], [0.871, 2.296, 14.487], [9.677, 5.461, 11.604], [10.15, 5.696, 7.475], [8.677, 8.475, 11.961], [1.544, 3.213, 7.781], [5.978, 0.838, 9.622], [6.539, 0.26, 5.858], [0.088, 8.867, 9.177], [5.784, 6.479, 8.84], [7.687, 3.846, 7.989], [4.573, 2.698, 8.101], [5.833, 9.307, 12.014], [4.817, 7.057, 10.032], [0.469, 8.68, 7.595], [9.09, 5.178, 6.35], [5.522, 7.965, 11.139], [5.279, 3.87, 9.015], [3.318, 7.487, 17.782], [10.352, 9.984, 6.819], [2.331, 2.177, 12.068], [6.938, 1.207, 15.798], [9.738, 0.863, 8.95], [0.356, 4.576, 12.201], [5.798, 6.813, 7.233], [8.725, 5.86, 10.385], [4.536, 1.378, 9.057], [9.944, 0.983, 7.349], [3.575, 8.362, 7.681], [6.613, 4.957, 15.299], [6.461, 5.6, 6.404], [7.782, 2.375, 16.63], [6.073, 9.755, 7.074], [1.661, 10.452, 13.453], [9.519, 5.755, 8.968], [6.605, 8.215, 6.922], [3.15, 3.108, 7.44], [6.627, 10.364, 8.49], [1.504, 2.949, 9.368], [10.481, 7.232, 7.078], [4.686, 1.306, 22.733], [4.528, 7.358, 15.16], [1.184, 8.028, 24.123], [1.181, 9.281, 22.539], [6.43, 2.686, 21.076], [6.433, 5.443, 23.022], [3.049, 2.64, 20.404], [1.186, 6.556, 22.735], [6.432, 4.068, 24.492], [8.18, 9.283, 22.54], [9.933, 5.445, 23.022], [4.686, 2.776, 24.124], [0.925, 7.45, 19.094], [1.173, 3.558, 20.392], [9.816, 0.971, 19.092], [6.503, 5.166, 20.902], [8.183, 6.559, 22.732], [4.665, 5.254, 18.983], [9.915, 5.058, 20.742], [1.187, 4.03, 22.543], [2.918, 5.091, 20.937], [8.4, 9.882, 18.749], [9.655, 1.887, 15.585], [1.363, 9.009, 20.391], [3.034, 1.118, 18.922], [2.935, 1.628, 24.55], [2.933, 4.069, 24.501], [9.938, 3.802, 16.278], [8.224, 3.749, 20.482], [9.929, 1.63, 24.55], [2.936, 6.88, 24.55], [6.399, 0.054, 20.721], [7.964, 4.724, 18.678], [1.525, 8.393, 17.051], [7.887, 1.866, 19.301], [6.433, 9.32, 24.498], [8.184, 1.311, 22.724], [4.684, 6.558, 22.731], [6.237, 7.962, 20.445], [9.931, 0.194, 23.023], [2.812, 6.198, 19.171], [6.432, 6.877, 24.549], [9.934, 6.879, 24.548], [4.69, 9.282, 22.537], [4.681, 4.031, 22.541], [2.933, 0.194, 23.022], [5.108, 2.009, 19.15], [2.909, 10.402, 20.868], [1.183, 1.306, 22.739], [4.598, 9.094, 20.418], [4.685, 8.027, 24.122], [10.004, 10.05, 20.742], [2.934, 9.32, 24.491], [8.184, 2.778, 24.119], [4.703, 3.845, 20.461], [3.234, 1.748, 17.072], [8.184, 4.035, 22.537], [6.438, 1.626, 24.547], [8.183, 8.028, 24.124], [9.932, 4.071, 24.494], [6.436, 0.191, 23.022], [10.032, 0.843, 17.133], [3.07, 7.794, 20.527], [4.785, 5.471, 14.954], [8.056, 8.92, 20.411], [3.622, 3.979, 15.852], [1.184, 2.779, 24.127], [10.195, 8.604, 16.239], [2.934, 5.441, 23.027], [9.929, 9.321, 24.495], [8.546, 7.309, 19.453], [1.135, 1.948, 19.059], [7.955, 4.449, 16.586], [6.36, 7.611, 17.624], [4.37, 9.968, 18.681], [5.512, 1.956, 15.621], [1.364, 4.781, 18.752], [8.83, 6.369, 16.633], [4.788, 8.796, 16.735], [9.868, 2.517, 20.602], [1.283, 6.435, 16.131], [6.659, 10.19, 16.376], [1.521, 9.948, 18.644], [8.084, 1.063, 14.633], [6.572, 6.346, 19.155], [8.146, 8.664, 17.022], [10.04, 6.866, 14.866], [5.815, 0.071, 10.996], [9.93, 5.937, 18.574], [1.383, 4.337, 15.546], [3.016, 8.9, 13.793], [3.356, 1.811, 14.38]]}, "structure_after_r2SCAN": {"cell_angstrom": [10.5, 10.5, 30.0], "elements": "O O O O O O O O O O Si O O Si O Si O Si Si Si O O Si O Si Si O O O O O O O O O Si Si Si Si O O O O Si Si Si Si O O O O O O Si O Si Si Si O Si Si O O O Si O O O O O O O O O Hf O O Hf O O O O Hf Hf O Hf Hf O O O O O O O Hf Hf Hf O O O Hf O O O O Hf O O O O O Hf Hf O O O O Hf O O O Hf Hf O O Hf Hf O O O Hf O Hf O O Hf Hf O Hf O Hf O O O Sc O O O O O Lu O O O O O Sc Lu Lu O Lu Lu Lu O", "tags": "11111101011001100110110011000111111010000000110010101101010001010100000021221212222211112112111112211221111222121222221121212211222221111121221111111111111111111111", "positions_angstrom": [[1.84, 4.834, 11.345], [2.33, 6.87, 12.916], [9.495, 9.784, 11.241], [1.205, 0.491, 10.438], [0.253, 2.758, 11.61], [0.654, 4.586, 13.632], [4.453, 9.65, 7.211], [7.497, 9.031, 12.556], [8.537, 1.467, 6.763], [8.495, 7.308, 10.845], [3.021, 5.624, 12.115], [7.376, 3.233, 5.45], [0.946, 4.693, 7.452], [2.674, 1.328, 13.157], [5.13, 9.454, 13.26], [6.876, 3.673, 9.373], [5.668, 2.308, 6.975], [4.816, 1.917, 15.27], [1.448, 2.062, 10.717], [7.638, 4.477, 6.491], [7.475, 4.788, 10.389], [6.968, 2.13, 9.865], [7.037, 1.801, 6.235], [3.736, 7.984, 9.27], [7.443, 0.981, 19.385], [10.344, 10.251, 9.979], [4.227, 7.091, 6.864], [0.634, 2.072, 7.043], [2.06, 8.692, 7.345], [9.724, 7.866, 13.173], [3.752, 4.705, 13.25], [4.114, 5.998, 10.98], [3.548, 8.919, 15.591], [1.628, 2.092, 14.182], [9.726, 5.187, 11.573], [10.15, 5.696, 7.475], [8.875, 8.461, 11.967], [1.544, 3.213, 7.781], [5.978, 0.838, 9.622], [6.539, 0.26, 5.858], [0.088, 8.867, 9.177], [5.784, 6.479, 8.84], [7.687, 3.846, 7.989], [4.573, 2.698, 8.101], [6.037, 9.298, 11.979], [4.846, 7.087, 10.036], [0.469, 8.68, 7.595], [9.09, 5.178, 6.35], [5.647, 8.01, 11.062], [5.279, 3.87, 9.015], [4.221, 6.944, 17.211], [10.352, 9.984, 6.819], [2.741, 2.073, 11.704], [7.766, 0.813, 15.262], [9.738, 0.863, 8.95], [0.47, 4.307, 12.045], [5.798, 6.813, 7.233], [8.786, 5.786, 10.41], [4.536, 1.378, 9.057], [9.944, 0.983, 7.349], [3.575, 8.362, 7.681], [7.319, 4.508, 14.69], [6.461, 5.6, 6.404], [8.532, 2.057, 16.083], [6.073, 9.755, 7.074], [2.199, 10.321, 13.082], [9.519, 5.755, 8.968], [6.605, 8.215, 6.922], [3.15, 3.108, 7.44], [6.627, 10.364, 8.49], [1.504, 2.949, 9.368], [10.481, 7.232, 7.078], [5.695, 0.708, 22.191], [5.285, 6.849, 14.626], [2.192, 7.429, 23.581], [2.19, 8.683, 21.998], [7.437, 2.145, 20.527], [7.441, 4.845, 22.48], [4.046, 2.102, 19.875], [2.195, 5.958, 22.193], [7.441, 3.47, 23.951], [9.189, 8.685, 21.998], [10.942, 4.846, 22.48], [5.694, 2.178, 23.582], [1.875, 6.901, 18.661], [2.15, 3.034, 19.842], [10.83, 0.42, 18.619], [7.509, 4.62, 20.358], [9.192, 5.961, 22.19], [5.664, 4.734, 18.452], [10.913, 4.481, 20.208], [2.195, 3.432, 22.001], [3.921, 4.538, 20.403], [9.402, 9.334, 18.226], [10.447, 1.588, 15.238], [2.366, 8.432, 19.917], [4.01, 0.595, 18.415], [3.944, 1.03, 24.008], [3.942, 3.471, 23.959], [10.803, 3.462, 16.096], [9.22, 3.25, 19.899], [10.937, 1.032, 24.008], [3.944, 6.282, 24.008], [7.386, -0.483, 20.17], [8.89, 4.249, 18.094], [2.354, 7.906, 16.731], [8.886, 1.335, 18.738], [7.442, 8.722, 23.956], [9.193, 0.713, 22.182], [5.692, 5.96, 22.189], [7.246, 7.422, 19.924], [10.94, -0.405, 22.481], [3.813, 5.653, 18.624], [7.441, 6.279, 24.007], [10.942, 6.281, 24.006], [5.698, 8.684, 21.996], [5.689, 3.433, 22.0], [3.942, -0.404, 22.48], [6.094, 1.454, 18.618], [3.919, 9.846, 20.347], [2.191, 0.708, 22.198], [5.615, 8.558, 19.861], [5.694, 7.429, 23.58], [10.991, 9.478, 20.264], [3.942, 8.722, 23.949], [9.192, 2.179, 23.577], [5.709, 3.296, 19.907], [4.195, 1.166, 16.538], [9.192, 3.437, 21.995], [7.447, 1.028, 24.005], [9.191, 7.43, 23.582], [10.941, 3.473, 23.952], [7.444, -0.407, 22.48], [10.898, 0.438, 16.655], [4.1, 7.249, 19.969], [5.482, 4.998, 14.439], [9.085, 8.325, 19.854], [4.513, 3.549, 15.553], [2.192, 2.181, 23.585], [11.13, 8.249, 15.795], [3.943, 4.843, 22.485], [10.937, 8.723, 23.953], [9.554, 6.725, 18.9], [2.13, 1.438, 18.527], [8.763, 4.145, 15.977], [7.247, 7.199, 17.108], [5.269, 9.407, 18.132], [6.337, 1.514, 14.95], [2.371, 4.246, 18.212], [9.608, 6.023, 16.019], [5.649, 8.35, 16.148], [10.85, 1.965, 20.071], [1.915, 5.944, 15.976], [7.487, 9.822, 15.899], [2.378, 9.456, 18.212], [8.989, 0.641, 14.193], [7.561, 5.856, 18.599], [9.014, 8.268, 16.423], [10.912, 6.653, 14.324], [5.87, 0.09, 11.02], [10.925, 5.366, 17.798], [2.227, 4.01, 15.111], [3.302, 8.678, 13.552], [4.093, 1.63, 13.861]]}, "run_times": ["melt and quench of 2 cells with the learned potential PET-MAD, 64 runs (164 atoms): 2,024 to 5,140 s each on 4 vCPUs (AMD EPYC, Intel Xeon).", "r²SCAN relaxation, 128 runs (164 atoms): 130 to 1,020 s each on 16 vCPUs (AMD EPYC, Intel Xeon).", "HSE06 single point, 4 runs (164 atoms): 425 to 596 s each on 16 vCPUs (AMD EPYC)."]}